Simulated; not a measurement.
{"formula": "LiMg4Os2H13", "space_group": "P6_3/mmc", "property": "point defect", "of": {"defect": "Li on Mg's site", "site": ["Mg", "4f", "1/3", "2/3", 0.5525]}, "method": {"name": "r²SCAN supercell at one k-point, searched from several starting structures in PBEsol, corrected for its size, and set against HSE06's band edges", "program": "VASP 6.6.1, with our DFT code for the band edges and the permittivity, and pydefect 0.10.1 for the correction"}, "notes": ["Charges from +1 to −1 were calculated, in a supercell of 160 atoms whose images lie 9.4 Å apart. There, at one mean-value k-point, away from Γ, VASP relaxed eleven defect structures with PBEsol, and then, with r²SCAN, the best at each charge that the defect held. A relaxation stops, often at its first step in the second functional, once it is predicted to gain under 4 meV more in the first or 8 meV in the second, and that gain is counted. One that runs out of steps may have up to 50 meV left. The size correction (after Kumagai and Oba) uses a static permittivity of 8.5 to 18.9 by axis. Of two sites it is on the one that is lowest at a charge of −1, by 0.01 eV in PBEsol. Its other charges were started only there, and on another site its levels may differ.", "This Li has no valence electron left to give once the defect's charge is −1, so at +1 the further holes are on the host's atoms. Only the nearest neighbours are listed, so longer bonds may be left out. In such a compound of Os, HSE06's gap may be too wide as well as too narrow, and the levels' depths err with it. The edges' error also passes into the formation energies of charged states, and of those with a shallow or localised carrier.", "The remaining notes are on the crystal's structure and ground state.", "The gap in r²SCAN is typically 20 to 30% too narrow, by our tests.", "With spin–orbit coupling a gap in r²SCAN is usually too narrow, so it needn't be nearer the real one than the gap without."], "caution": "Some of these results are doubtful; see the notes after them.", "values": {"host_band_gap_eV": 4.59, "stable_charges": [1, -1], "further_charges_may_be_stable": true, "transition_levels": [{"charges": "+1/-1", "above_valence_band_eV": 1.42, "below_conduction_band_eV": 3.17}], "formation_energy_with_fermi_level_at_valence_band_top_eV": {"+1": 0.5, "-1": 3.34}, "formation_energy_with_fermi_level_in_mid_gap_eV": 1.04, "growth_for_these_energies": {"chemical_potentials_from_elements_at_0_K_eV": {"Li": -0.4, "Mg": 0.0}, "in_equilibrium_with": ["elemental Mg", "solid Li₄OsH₆ from the Materials Project", "solid Mg₂OsH₄ (structure by analogy)"]}}, "structure": {"cell": {"a": 4.696, "c": 18.359}, "sites": [["Li", "2c", "1/3", "2/3", 0.25], ["Mg", "4e", 0, 0, 0.1493], ["Mg", "4f", "1/3", "2/3", 0.5525], ["Os", "4f", "1/3", "2/3", 0.1046], ["H", "2b", 0, 0, 0.25], ["H", "12k", 0.1648, 0.3296, 0.0514], ["H", "12k", 0.4992, 0.9984, 0.1604]], "relaxed_in": "r²SCAN", "starting_structure": "a calculated one from the Materials Project"}, "ground_state": {"method": "r²SCAN", "program": "our DFT code", "energy_above_hull_meV_per_atom": 0, "magnetic_order": "none"}, "notes_on_the_results": {"notes": ["Aligned by the mean electrostatic potential, HSE06's valence-band top lies 0.60 eV below r²SCAN's, and its conduction-band bottom 0.28 eV above r²SCAN's, whose gap is 3.71 eV with the supercell's settings. These values leave out spin–orbit coupling, which narrows the ground state's gap by 0.13 eV. Unless it is said below, a deep level stays put while those edges move, so its depth changes by that edge's shift.", "The level (+1/−1) takes more than one electron at once, but there the charge 0 lies 0.09 eV higher with its hole self-trapped (and its self-interaction taken out), so near that a negative U isn't shown.", "At a charge of −1, it has 12 H at 2.28 to 2.40 Å, where Mg had 12 H at 2.35 to 2.40 Å. At a charge of +1, it has 9 H at 2.01 to 2.37 Å, where Mg had 12 H at 2.35 to 2.40 Å (of which 3 H are now 2.86 to 3.03 Å away), and lies 0.4 Å off the site, and one H atom has moved 1.8 Å off its site.", "By these energies the crystal can't form from H₂ at 1000 K and 1 bar (−0.71 eV for H), so the growth that needs the least of that gas is taken, whether or not it is the best.", "The following capture's numbers are only for information, and aren't settled, since one of its two states is never stable. At a charge of 0 the defect can capture an electron from the conduction-band bottom, which frees 3.26 eV. The atoms then move, by 3.0 amu^½ Å in mass-weighted distance, and give 1.32 eV to phonons, so the emission peaks at 1.94 eV. Of that relaxation, 0.27 eV is the correction for the cell's size, mostly for the ions' polarisation beyond it. The motion and its forces are only those within the cell. By the forces that set off that motion, the phonons' mean energy is 70 meV, and so the Huang–Rhys factor is 19. That makes the band 0.72 eV wide at half its height in the cold, and 0.77 eV at 300 K. The two states' parabolas cross 0.71 eV up, which is the classical barrier to capture without light. Any error in HSE06's gap passes into these energies. This capture is at the level (0/−1), 1.33 eV above the valence-band top and 3.26 eV below the conduction-band bottom. That isn't among the levels above, since the state at a charge of 0 misses being stable by 0.09 eV where it comes nearest. In that state the hole traps itself. 65% of its orbital is on one Os, with 16% on another Os, 4.5 Å away. The first Os's 6 bonds to H, of 1.69 Å, shorten by 0.02 Å. The Os moves 0.18 Å relative to those neighbours.", "With the Fermi level at the valence-band top, the formation energy is 2.00 eV at a charge of 0. By these runs that charge is never stable.", "With the Fermi level less than 1.25 eV below the conduction-band bottom its energy is below zero, so it would form until it had pushed the Fermi level back."], "on_the_method": {"known_error": "This sort of defect wasn't checked systematically, but donors' levels deeper than 0.1 eV were 0.4 eV from measured ones on average, and anion vacancies' 0.6 eV; formation energies were 0.5 eV off for Schottky and Frenkel pairs, nearly all in halides, and a like calculation of neutral oxygen vacancies was 0.8 eV off."}}, "run_times": {"this_property": ["Our DFT code, HSE06 single point with band energies (40 atoms, 16 k-points, bands at 1 k-point): 35 s on 16 vCPUs (AMD EPYC).", "Our DFT code, r²SCAN single point with band energies (40 atoms, 72 k-points, bands at 4 k-points): 14 s on 4 vCPUs (AMD EPYC).", "Our DFT code, r²SCAN DFPT Γ-point phonons, permittivity and Born charges with their ground state (40 atoms, 50 k-points, further k-points of its own for the field's response): 68 s on 16 vCPUs (AMD EPYC).", "pydefect, finite-size charge corrections, 21 runs: 2 to 11 s each on 4 vCPUs (AMD EPYC), summing to 65 s.", "Its runs, timed or not, include those on the perfect crystal, and any on an element, but not those behind its hull of competing phases."]}}